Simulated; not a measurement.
{"formula": "CsNaTe", "space_group": "P4/nmm", "property": "orbital make-up of the electronic states", "method": {"name": "r²SCAN+rVV10, with Löwdin's projections of the states", "program": "our DFT code", "known_error": "In our tests on 61 crystals, our DFT code and VASP agreed within 0.05 eV on a centre and 1 point on a share nine times in ten, but another choice of orbitals often changes a share by 10 to 60% of itself, and typically moves a centre by 0.1 eV, or by 0.3 for an early metal's d and 0.7 for a metal's p."}, "notes": ["Our DFT code projects the states on free atoms' orbitals, made orthogonal by Löwdin's method, and our own script averages over energy, so counts and shares are approximate.", "A shell's centre is the mean energy of the middle 80% of its filled states, over all its element's atoms, and its marks are the means around their 10% and 90% points. Its count includes its share of the bonds, so a formally empty shell has one too.", "Energies are from the valence-band top, and states are counted down to −17 eV. A shell may have gaps between its marks, so its centre is a mean and needn't be a level. Weight in a distant band can pull a mark far out, and the centre too.", "The shares of the highest filled and the lowest empty state are means over any states that are degenerate with them. Those within 0.3 eV can differ, since a flatter band nearby can outweigh that state.", "The empty d shell of Cs isn't projected on, so the other atoms' shares take in part of that weight.", "These states are calculated without spin–orbit coupling, which would split Cs 5p and Te 5p.", "The remaining notes are on the crystal's structure and ground state.", "The gap in r²SCAN+rVV10 is typically 20 to 30% too narrow, by our tests.", "With spin–orbit coupling a gap in r²SCAN+rVV10 is usually too narrow, so it needn't be nearer the real one than the gap without."], "caution": "Some of these results are doubtful; see the notes after them.", "structure": {"origin_choice": 2, "cell": {"a": 5.278, "c": 8.508}, "sites": [["Cs", "2c", 0.25, 0.25, 0.3449], ["Na", "2a", 0.75, 0.25, 0], ["Te", "2c", 0.25, 0.25, 0.7998]], "relaxed_in": "r²SCAN+rVV10", "starting_structure": "a calculated one from the Materials Project"}, "values": {"filled_shells": {"Cs 5p": {"electrons_per_atom": 6.0, "centre_eV": -8.48, "lower_mark_eV": -8.9, "upper_mark_eV": -8.3}, "Te 5s": {"electrons_per_atom": 1.8, "centre_eV": -9.19, "lower_mark_eV": -9.5, "upper_mark_eV": -8.3}, "Te 5p": {"electrons_per_atom": 5.3, "centre_eV": -0.65, "lower_mark_eV": -1.3, "upper_mark_eV": -0.2}}, "shares_within_0.3_eV_of_the_valence_band_top_percent": {"Te 5p": 96, "the rest": 4}, "shares_within_0.3_eV_of_the_conduction_band_bottom_percent": {"Te 5s": 15, "Te 5p": 3, "the rest": 81}, "shares_of_the_highest_filled_state_percent": {"Te 5p": 98, "the rest": 2}, "shares_of_the_lowest_empty_state_percent": {"Te 5s": 24, "the rest": 76}}, "ground_state": {"method": "r²SCAN+rVV10", "program": "our DFT code", "energy_above_hull_meV_per_atom": 0, "magnetic_order": "none"}, "notes_on_the_results": {"notes": ["The highest energy at which Cs 5p holds most of the states is −8.13 eV, and the next band begins 6.55 eV above that.", "The rest of the states lies in shells that aren't named, such as most elements' outer s, or in no orbital, as between the atoms. At the conduction-band bottom it is so large that the named shells are a poor description. Most metals' empty p shells aren't projected on, so their neighbours' counts and shares take in part of that weight.", "The remaining notes are on the crystal's structure and ground state.", "Learned potentials relaxed some other structures of this formula and put them higher, and DFT didn't calculate them, so one may still be lower."]}, "run_times": {"this_property": ["Our DFT code, r²SCAN+rVV10 single point with density of states (6 atoms, 75 k-points, 847-point k-mesh for the density of states): 10 s on 16 vCPUs (AMD EPYC)."]}}